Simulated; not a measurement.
{"series": "Guests in place of Si at the (111) twin boundary of NiSi (MnP type)", "what_changes": "the guest", "about": "These values are gathered from the members' own records, and the series may have further members that aren't given here. A pair of members is compared in the methods that have both. The methods disagree on it if two put it in opposite orders, each by more than any stated margin, and it's otherwise too close to tell if one is within that margin. Signs are counted likewise. A percentage is null where the mean size is within the margin. Agreement between methods doesn't show that they're right.", "quantities": [{"quantity": "segregation energy, in eV: the guest's lowest form at the boundary less its lowest in the bulk, so negative where it's bound", "methods_and_checks": [{"for": ["B in place of Si", "C in place of Si", "Al in place of Si", "P in place of Si", "S in place of Si", "Cl in place of Si", "Ti in place of Si", "Ni in place of Si", "Cu in place of Si", "As in place of Si", "Sb in place of Si"], "about": "r²SCAN relaxations, from a learned potential's search, with the other methods as single points on those structures, scaled to their own lattices. They're at 0 K, with one guest in a small periodic cell. A guest is kept to its named sort of site, in the bulk too, though it may prefer another. In our tests on 6 cases in conducting compounds, twice the area moved the lowest segregation energy by 0.03 eV on average (3% of the mean size, and at most 0.05 eV), and the change in the work of separation by 0.02 eV on average (2% of the mean size, and at most 0.03 eV). Harder searches on other potentials found a form over 0.05 eV lower, in the bulk or at the boundary, in 1 of 20 random cases, and on the faces in 1 of 20. The wider cells were of NiAl, RuAl and TiN, the searches were in those, ZrN and TaN, and neither had a silicide or an antisite. Too few measurements could be compared to pass or fail our segregation energies in conducting compounds. Against the only one, a loosely measured free energy in NiAl, r²SCAN bound the guest too strongly, by 438% of the measured size."}, {"for": ["Mn in place of Si"], "about": "r²SCAN relaxations, from a learned potential's search, with the other methods as single points on those structures, scaled to their own lattices. They're at 0 K, with one guest in a small periodic cell. A guest is kept to its named sort of site, in the bulk too, though it may prefer another. In our tests on 6 cases in conducting compounds, twice the area moved the lowest segregation energy by 0.03 eV on average (3% of the mean size, and at most 0.05 eV), and the change in the work of separation by 0.02 eV on average (2% of the mean size, and at most 0.03 eV). Harder searches on other potentials found a form over 0.05 eV lower, in the bulk or at the boundary, in 1 of 20 random cases, and on the faces in 1 of 20. The wider cells were of NiAl, RuAl and TiN, the searches were in those, ZrN and TaN, and neither had a silicide or an antisite. Too few measurements could be compared to pass or fail our segregation energies in conducting compounds. Against the only one, a loosely measured free energy in NiAl, r²SCAN bound the guest too strongly, by 438% of the measured size."}], "members": [{"member": "B in place of Si", "r²SCAN": -0.51, "PBEsol": -0.56, "RPBE": -0.5}, {"member": "C in place of Si", "r²SCAN": -1.15, "PBEsol": -1.19, "RPBE": -1.06}, {"member": "Al in place of Si", "r²SCAN": 0.08, "PBEsol": 0.06, "RPBE": 0.07}, {"member": "P in place of Si", "PBEsol": -0.38, "RPBE": -0.35}, {"member": "S in place of Si", "r²SCAN": -0.56, "RPBE": -0.49}, {"member": "Cl in place of Si", "r²SCAN": -0.67, "PBEsol": -0.61, "RPBE": -0.6}, {"member": "Ti in place of Si", "r²SCAN": -0.43, "PBEsol": -0.46}, {"member": "Mn in place of Si", "r²SCAN": 0.01, "PBEsol": -0.07, "RPBE": -0.03}, {"member": "Ni in place of Si", "r²SCAN": -0.94, "PBEsol": -1.1, "RPBE": -0.89}, {"member": "Cu in place of Si", "r²SCAN": 0.08, "PBEsol": -0.02, "RPBE": 0.05}, {"member": "As in place of Si", "r²SCAN": -0.31, "PBEsol": -0.27, "RPBE": -0.25}, {"member": "Sb in place of Si", "r²SCAN": -0.52, "PBEsol": -0.49, "RPBE": -0.45}]}, {"quantity": "change in the ideal work of separation, in eV for each guest, when the boundary is parted into two free faces, with the guest in its lowest form on or just under either face", "methods_and_checks": [{"for": ["B in place of Si", "C in place of Si", "Al in place of Si", "P in place of Si", "S in place of Si", "Cl in place of Si", "Ti in place of Si", "Ni in place of Si", "Cu in place of Si", "As in place of Si", "Sb in place of Si"], "about": "r²SCAN relaxations, from a learned potential's search, with the other methods as single points on those structures, scaled to their own lattices. They're at 0 K, with one guest in a small periodic cell. A guest is kept to its named sort of site, in the bulk too, though it may prefer another. In our tests on 6 cases in conducting compounds, twice the area moved the lowest segregation energy by 0.03 eV on average (3% of the mean size, and at most 0.05 eV), and the change in the work of separation by 0.02 eV on average (2% of the mean size, and at most 0.03 eV). Harder searches on other potentials found a form over 0.05 eV lower, in the bulk or at the boundary, in 1 of 20 random cases, and on the faces in 1 of 20. The wider cells were of NiAl, RuAl and TiN, the searches were in those, ZrN and TaN, and neither had a silicide or an antisite. Too few measurements could be compared to pass or fail our changes to cohesion in conducting compounds. r²SCAN had the right sign for 0 of 2 guests that mechanical tests find to strengthen NiAl's boundaries, or for 2 of 2 with the guest left where the cut finds it. No other compound was checked."}, {"for": ["Mn in place of Si"], "about": "r²SCAN relaxations, from a learned potential's search, with the other methods as single points on those structures, scaled to their own lattices. They're at 0 K, with one guest in a small periodic cell. A guest is kept to its named sort of site, in the bulk too, though it may prefer another. In our tests on 6 cases in conducting compounds, twice the area moved the lowest segregation energy by 0.03 eV on average (3% of the mean size, and at most 0.05 eV), and the change in the work of separation by 0.02 eV on average (2% of the mean size, and at most 0.03 eV). Harder searches on other potentials found a form over 0.05 eV lower, in the bulk or at the boundary, in 1 of 20 random cases, and on the faces in 1 of 20. The wider cells were of NiAl, RuAl and TiN, the searches were in those, ZrN and TaN, and neither had a silicide or an antisite. Too few measurements could be compared to pass or fail our changes to cohesion in conducting compounds. r²SCAN had the right sign for 0 of 2 guests that mechanical tests find to strengthen NiAl's boundaries, or for 2 of 2 with the guest left where the cut finds it. No other compound was checked."}], "members": [{"member": "B in place of Si", "r²SCAN": -0.07, "PBEsol": 0.0, "RPBE": -0.1}, {"member": "C in place of Si"}, {"member": "Al in place of Si", "r²SCAN": -0.3, "PBEsol": -0.28, "RPBE": -0.22}, {"member": "P in place of Si"}, {"member": "S in place of Si", "r²SCAN": -1.8, "PBEsol": -1.64, "RPBE": -1.65}, {"member": "Cl in place of Si", "r²SCAN": -3.58, "PBEsol": -3.31, "RPBE": -3.56}, {"member": "Ti in place of Si", "r²SCAN": -0.42, "PBEsol": -0.29, "RPBE": -0.31}, {"member": "Mn in place of Si", "r²SCAN": -0.84, "PBEsol": -0.6, "RPBE": -0.69}, {"member": "Ni in place of Si", "note": "A form on the faces that relaxed about 0.6 eV lower isn't counted, since in it the guest and another defect lie apart. A form that counts on the faces moves three or more of the host's atoms by over 0.6 Å in this narrow cell, so its energy may depend on the coverage. ", "r²SCAN": 0.42, "PBEsol": 0.65, "RPBE": 0.3}, {"member": "Cu in place of Si", "r²SCAN": -0.63, "PBEsol": -0.49, "RPBE": -0.66}, {"member": "As in place of Si", "r²SCAN": -1.09, "PBEsol": -1.04, "RPBE": -1.06}, {"member": "Sb in place of Si", "r²SCAN": -1.87, "PBEsol": -1.77, "RPBE": -1.73}]}]}